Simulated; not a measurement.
{"material": "amorphous La₀.₇Ta₀.₃O₁.₅₄N₀.₁₇ on GaN", "family": "amorphous insulators on GaN and silicon carbide", "design": {"channel": "GaN", "host": "La", "guest": "Ta", "share": 0.3, "nitrogen": 0.1}, "what": "one periodic stack of amorphous La₀.₇Ta₀.₃O₁.₅₄N₀.₁₇ and GaN(0001), with two interfaces", "formula": "Ga120La26Ta11H18N127O65", "method": "Quenched from the melt with the learned potential PET-MAD, and partly relaxed in r²SCAN with the channel's inner planes held. The barriers use this stack's line-up, HSE06 edges for the channel, and dielectric-dependent PBE0 edges for the vibrating glass. The channel is two mirrored halves, whose backs are capped with hydrogen and face each other across a gap.", "check_against_measurements": {"summary": "Barriers for holes were compared with 18 photoemission values from three groups, mostly of simple oxides on GaN. A change of insulator within one group's values was 0.63 eV off, against 1.03 eV for predicting no change, but among the metal oxides alone it was hardly better than predicting no change. Barriers for electrons failed the same check (1.6 eV off, no better than no change), and oxynitrides, the interface's own dipole and the other properties are unchecked.", "properties": {"barrier for holes": {"bar": "missed, with an error in a change of 0.63 eV, where 0.5 was allowed and predicting no change gives 1.03", "least_change_taken_as_resolved": "0.65 eV"}}, "failed": {"barrier for electrons": "an error in a change of 1.63 eV, against a bar of 0.50 and 1.60 for predicting no change"}}, "known_limit": "Against 12 measured cases on GaN and SiC, ten of this method's conduction edges were within about 0.8 eV, as often high as low. MgO's was about 3 eV too low, and that of an oxide of Al and Ti 1.5 eV too high. So a change in the barrier for electrons between insulators was no better than predicting none.", "caveats": ["By our own rule, a cell is partly crystallised if its cations' strongest Bragg peak is over half a perfect crystal's. Glassy ones have 0.15 to 0.4 of it, and some lie between.", "The hybrid's gaps of these glasses can miss those of real films by about 2 eV either way. Silica's is 9.9 eV against a measured 8.9 (Afanas'ev and Stesmans, 2000), and MgO's barriers on GaN are 2.3 eV for holes and 0.1 for electrons, against a measured 1.2 and 2.8 (Supardan and colleagues, 2019)."], "against_photoemission": "This very pair wasn't compared. In the check's La₂O₃ on GaN, the barrier for holes is 0.97 eV below one group's measured value. Nitrogen moves the valence edge, and this design may miss by another amount.", "quench_ps": 13.8, "partly_crystallised": false, "strongest_bragg_peak_of_the_cations": 0.261, "barriers_ev": {"electrons": 2.087, "holes": -0.183}, "r2scan_gap_at_one_k_point_ev": 1.852, "largest_force_left_ev_angstrom": 0.121, "structure_from_learned_potential": {"lattice_angstrom": [[9.567, 5.524, 0.0], [-9.567, 5.524, 0.0], [0.0, 0.0, 47.558]], "sites_fractional": [["Ga", 0.0051, 0.4987, 0.5783], ["Ga", 0.1662, 0.8352, 0.5907], ["Ga", 0.9983, 0.0024, 0.5912], ["Ga", 0.1691, 0.332, 0.5881], ["Ga", 0.3362, 0.6673, 0.5934], ["Ga", 0.3276, 0.16, 0.5896], ["Ga", 0.4947, 0.4935, 0.5911], ["Ga", 0.6654, 0.8333, 0.5901], ["Ga", 0.4978, 0.0023, 0.5921], ["Ga", 0.6632, 0.3301, 0.5903], ["Ga", 0.8355, 0.6673, 0.5881], ["Ga", 0.8307, 0.1727, 0.5886], ["N", 0.1708, 0.6702, 0.577], ["N", 0.3318, 0.996, 0.5761], ["N", 0.1645, 0.1638, 0.5756], ["N", 0.3342, 0.5022, 0.5767], ["N", 0.4993, 0.8345, 0.5781], ["N", 0.4966, 0.3293, 0.5769], ["N", 0.6652, 0.6643, 0.5771], ["N", 0.8309, 0.0016, 0.5773], ["N", 0.6625, 0.1661, 0.576], ["N", 0.8343, 0.4982, 0.576], ["N", 0.9992, 0.8354, 0.5767], ["N", 0.0036, 0.3316, 0.5734], ["Ga", 0.1716, 0.6713, 0.5346], ["Ga", 0.3341, 0.0, 0.5355], ["Ga", 0.1665, 0.1656, 0.535], ["Ga", 0.334, 0.501, 0.5357], ["Ga", 0.5, 0.8341, 0.5363], ["Ga", 0.4989, 0.3327, 0.5356], ["Ga", 0.6655, 0.6663, 0.5355], ["Ga", 0.8332, 0.9996, 0.5357], ["Ga", 0.6653, 0.166, 0.5353], ["Ga", 0.8302, 0.4993, 0.5339], ["Ga", 0.0006, 0.8347, 0.5354], ["Ga", 0.0005, 0.33, 0.5329], ["N", 0.0, 0.5, 0.5219], ["N", 0.1667, 0.8333, 0.5219], ["N", 0.0, 0.0, 0.5219], ["N", 0.1667, 0.3333, 0.5219], ["N", 0.3333, 0.6667, 0.5219], ["N", 0.3333, 0.1667, 0.5219], ["N", 0.5, 0.5, 0.5219], ["N", 0.6667, 0.8333, 0.5219], ["N", 0.5, 0.0, 0.5219], ["N", 0.6667, 0.3333, 0.5219], ["N", 0.8333, 0.6667, 0.5219], ["N", 0.8333, 0.1667, 0.5219], ["Ga", 0.0, 0.5, 0.4807], ["Ga", 0.1667, 0.8333, 0.4807], ["Ga", 0.0, 0.0, 0.4807], ["Ga", 0.1667, 0.3333, 0.4807], ["Ga", 0.3333, 0.6667, 0.4807], ["Ga", 0.3333, 0.1667, 0.4807], ["Ga", 0.5, 0.5, 0.4807], ["Ga", 0.6667, 0.8333, 0.4807], ["Ga", 0.5, 0.0, 0.4807], ["Ga", 0.6667, 0.3333, 0.4807], ["Ga", 0.8333, 0.6667, 0.4807], ["Ga", 0.8333, 0.1667, 0.4807], ["N", 0.1667, 0.6667, 0.4673], ["N", 0.3333, 1.0, 0.4673], ["N", 0.1667, 0.1667, 0.4673], ["N", 0.3333, 0.5, 0.4673], ["N", 0.5, 0.8333, 0.4673], ["N", 0.5, 0.3333, 0.4673], ["N", 0.6667, 0.6667, 0.4673], ["N", 0.8333, 1.0, 0.4673], ["N", 0.6667, 0.1667, 0.4673], ["N", 0.8333, 0.5, 0.4673], ["N", 0.0, 0.8333, 0.4673], ["N", 1.0, 0.3333, 0.4673], ["Ga", 0.1667, 0.6667, 0.4261], ["Ga", 0.3333, 1.0, 0.4261], ["Ga", 0.1667, 0.1667, 0.4261], ["Ga", 0.3333, 0.5, 0.4261], ["Ga", 0.5, 0.8333, 0.4261], ["Ga", 0.5, 0.3333, 0.4261], ["Ga", 0.6667, 0.6667, 0.4261], ["Ga", 0.8333, 1.0, 0.4261], ["Ga", 0.6667, 0.1667, 0.4261], ["Ga", 0.8333, 0.5, 0.4261], ["Ga", 0.0, 0.8333, 0.4261], ["Ga", 1.0, 0.3333, 0.4261], ["N", 0.0, 0.5, 0.4127], ["N", 0.1667, 0.8333, 0.4127], ["N", 0.0, 0.0, 0.4127], ["N", 0.1667, 0.3333, 0.4127], ["N", 0.3333, 0.6667, 0.4127], ["N", 0.3333, 0.1667, 0.4127], ["N", 0.5, 0.5, 0.4127], ["N", 0.6667, 0.8333, 0.4127], ["N", 0.5, 0.0, 0.4127], ["N", 0.6667, 0.3333, 0.4127], ["N", 0.8333, 0.6667, 0.4127], ["N", 0.8333, 0.1667, 0.4127], ["Ga", 0.0, 0.5, 0.3715], ["Ga", 0.1667, 0.8333, 0.3715], ["Ga", 0.0, 0.0, 0.3715], ["Ga", 0.1667, 0.3333, 0.3715], ["Ga", 0.3333, 0.6667, 0.3715], ["Ga", 0.3333, 0.1667, 0.3715], ["Ga", 0.5, 0.5, 0.3715], ["Ga", 0.6667, 0.8333, 0.3715], ["Ga", 0.5, 0.0, 0.3715], ["Ga", 0.6667, 0.3333, 0.3715], ["Ga", 0.8333, 0.6667, 0.3715], ["Ga", 0.8333, 0.1667, 0.3715], ["N", 0.1667, 0.6667, 0.3581], ["N", 0.3333, 1.0, 0.3581], ["N", 0.1667, 0.1667, 0.3581], ["N", 0.3333, 0.5, 0.3581], ["N", 0.5, 0.8333, 0.3581], ["N", 0.5, 0.3333, 0.3581], ["N", 0.6667, 0.6667, 0.3581], ["N", 0.8333, 1.0, 0.3581], ["N", 0.6667, 0.1667, 0.3581], ["N", 0.8333, 0.5, 0.3581], ["N", 0.0, 0.8333, 0.3581], ["N", 1.0, 0.3333, 0.3581], ["H", 0.3333, 1.0, 0.3366], ["H", 0.1667, 0.1667, 0.3366], ["H", 0.3333, 0.5, 0.3366], ["H", 0.5, 0.8333, 0.3366], ["H", 0.6667, 0.6667, 0.3366], ["H", 0.6667, 0.1667, 0.3366], ["H", 0.8333, 0.5, 0.3366], ["H", 0.0, 0.8333, 0.3366], ["H", 1.0, 0.3333, 0.3366], ["Ga", 0.0013, 0.4942, 0.9992], ["Ga", 0.1658, 0.8287, 0.9972], ["Ga", 0.0024, 0.9947, 0.9957], ["Ga", 0.1698, 0.3274, 0.0006], ["Ga", 0.335, 0.6631, 0.0018], ["Ga", 0.3293, 0.156, 0.0005], ["Ga", 0.5009, 0.4933, 0.0005], ["Ga", 0.667, 0.833, 0.0007], ["Ga", 0.4959, 0.9915, 0.9993], ["Ga", 0.6676, 0.3337, 0.0083], ["Ga", 0.8289, 0.6678, 0.9992], ["Ga", 0.8358, 0.163, 0.0073], ["N", 0.1647, 0.6614, 0.0131], ["N", 0.3321, 0.9931, 0.0134], ["N", 0.1643, 0.1592, 0.0133], ["N", 0.3338, 0.4947, 0.0138], ["N", 0.5014, 0.8324, 0.0145], ["N", 0.4969, 0.3244, 0.0147], ["N", 0.6625, 0.6635, 0.014], ["N", 0.8384, 0.9979, 0.0134], ["N", 0.6666, 0.1632, 0.0124], ["N", 0.8359, 0.5001, 0.0134], ["N", 0.0005, 0.8309, 0.0123], ["N", 0.003, 0.3299, 0.0137], ["Ga", 0.1668, 0.6674, 0.0542], ["Ga", 0.3322, 0.9983, 0.0543], ["Ga", 0.1654, 0.1647, 0.0543], ["Ga", 0.3336, 0.4997, 0.0549], ["Ga", 0.5003, 0.8331, 0.055], ["Ga", 0.4971, 0.3323, 0.056], ["Ga", 0.6663, 0.6662, 0.0547], ["Ga", 0.8349, 0.9973, 0.0552], ["Ga", 0.6649, 0.1641, 0.0562], ["Ga", 0.8364, 0.5033, 0.0553], ["Ga", 0.0011, 0.834, 0.0535], ["Ga", 0.0027, 0.3352, 0.0555], ["N", 0.0, 0.5, 0.0681], ["N", 0.1667, 0.8333, 0.0681], ["N", 0.0, 0.0, 0.0681], ["N", 0.1667, 0.3333, 0.0681], ["N", 0.3333, 0.6667, 0.0681], ["N", 0.3333, 0.1667, 0.0681], ["N", 0.5, 0.5, 0.0681], ["N", 0.6667, 0.8333, 0.0681], ["N", 0.5, 0.0, 0.0681], ["N", 0.6667, 0.3333, 0.0681], ["N", 0.8333, 0.6667, 0.0681], ["N", 0.8333, 0.1667, 0.0681], ["Ga", 0.0, 0.5, 0.1092], ["Ga", 0.1667, 0.8333, 0.1092], ["Ga", 0.0, 0.0, 0.1092], ["Ga", 0.1667, 0.3333, 0.1092], ["Ga", 0.3333, 0.6667, 0.1092], ["Ga", 0.3333, 0.1667, 0.1092], ["Ga", 0.5, 0.5, 0.1092], ["Ga", 0.6667, 0.8333, 0.1092], ["Ga", 0.5, 0.0, 0.1092], ["Ga", 0.6667, 0.3333, 0.1092], ["Ga", 0.8333, 0.6667, 0.1092], ["Ga", 0.8333, 0.1667, 0.1092], ["N", 0.1667, 0.6667, 0.1227], ["N", 0.3333, 1.0, 0.1227], ["N", 0.1667, 0.1667, 0.1227], ["N", 0.3333, 0.5, 0.1227], ["N", 0.5, 0.8333, 0.1227], ["N", 0.5, 0.3333, 0.1227], ["N", 0.6667, 0.6667, 0.1227], ["N", 0.8333, 1.0, 0.1227], ["N", 0.6667, 0.1667, 0.1227], ["N", 0.8333, 0.5, 0.1227], ["N", 0.0, 0.8333, 0.1227], ["N", 1.0, 0.3333, 0.1227], ["Ga", 0.1667, 0.6667, 0.1638], ["Ga", 0.3333, 1.0, 0.1638], ["Ga", 0.1667, 0.1667, 0.1638], ["Ga", 0.3333, 0.5, 0.1638], ["Ga", 0.5, 0.8333, 0.1638], ["Ga", 0.5, 0.3333, 0.1638], ["Ga", 0.6667, 0.6667, 0.1638], ["Ga", 0.8333, 1.0, 0.1638], ["Ga", 0.6667, 0.1667, 0.1638], ["Ga", 0.8333, 0.5, 0.1638], ["Ga", 0.0, 0.8333, 0.1638], ["Ga", 1.0, 0.3333, 0.1638], ["N", 0.0, 0.5, 0.1773], ["N", 0.1667, 0.8333, 0.1773], ["N", 0.0, 0.0, 0.1773], ["N", 0.1667, 0.3333, 0.1773], ["N", 0.3333, 0.6667, 0.1773], ["N", 0.3333, 0.1667, 0.1773], ["N", 0.5, 0.5, 0.1773], ["N", 0.6667, 0.8333, 0.1773], ["N", 0.5, 0.0, 0.1773], ["N", 0.6667, 0.3333, 0.1773], ["N", 0.8333, 0.6667, 0.1773], ["N", 0.8333, 0.1667, 0.1773], ["Ga", 0.0, 0.5, 0.2184], ["Ga", 0.1667, 0.8333, 0.2184], ["Ga", 0.0, 0.0, 0.2184], ["Ga", 0.1667, 0.3333, 0.2184], ["Ga", 0.3333, 0.6667, 0.2184], ["Ga", 0.3333, 0.1667, 0.2184], ["Ga", 0.5, 0.5, 0.2184], ["Ga", 0.6667, 0.8333, 0.2184], ["Ga", 0.5, 0.0, 0.2184], ["Ga", 0.6667, 0.3333, 0.2184], ["Ga", 0.8333, 0.6667, 0.2184], ["Ga", 0.8333, 0.1667, 0.2184], ["N", 0.1667, 0.6667, 0.2319], ["N", 0.3333, 1.0, 0.2319], ["N", 0.1667, 0.1667, 0.2319], ["N", 0.3333, 0.5, 0.2319], ["N", 0.5, 0.8333, 0.2319], ["N", 0.5, 0.3333, 0.2319], ["N", 0.6667, 0.6667, 0.2319], ["N", 0.8333, 1.0, 0.2319], ["N", 0.6667, 0.1667, 0.2319], ["N", 0.8333, 0.5, 0.2319], ["N", 0.0, 0.8333, 0.2319], ["N", 1.0, 0.3333, 0.2319], ["H", 0.3333, 1.0, 0.2533], ["H", 0.1667, 0.1667, 0.2533], ["H", 0.3333, 0.5, 0.2533], ["H", 0.5, 0.8333, 0.2533], ["H", 0.6667, 0.6667, 0.2533], ["H", 0.6667, 0.1667, 0.2533], ["H", 0.8333, 0.5, 0.2533], ["H", 0.0, 0.8333, 0.2533], ["H", 1.0, 0.3333, 0.2533], ["O", 0.8707, 0.467, 0.687], ["Ta", 0.2493, 0.8747, 0.7651], ["O", 0.5045, 0.0252, 0.6303], ["La", 0.5609, 0.9208, 0.665], ["O", 0.3865, 0.6336, 0.7531], ["La", 0.9074, 0.4779, 0.6429], ["O", 0.3745, 0.2353, 0.9097], ["O", 0.4311, 0.2836, 0.8298], ["O", 0.3612, 0.9591, 0.9125], ["O", 0.9638, 0.7228, 0.8902], ["O", 0.3694, 0.8509, 0.7942], ["O", 0.8259, 0.0616, 0.6722], ["Ta", 0.2299, 0.5433, 0.7282], ["O", 0.0555, 0.3901, 0.7382], ["O", 0.6636, 0.8105, 0.6303], ["O", 0.5991, 0.5547, 0.8599], ["Ta", 0.2857, 0.2419, 0.8017], ["La", 0.5669, 0.5422, 0.736], ["O", 0.7337, 0.7373, 0.9015], ["O", 0.3145, 0.4381, 0.7127], ["O", 0.4711, 0.2726, 0.7274], ["Ta", 0.5638, 0.2185, 0.7589], ["N", 0.1776, 0.8224, 0.9574], ["O", 0.114, 0.8592, 0.7927], ["O", 0.9394, 0.0607, 0.7333], ["Ta", 0.0247, 0.1625, 0.8636], ["O", 0.5398, 0.9294, 0.8493], ["O", 0.3573, 0.1455, 0.7793], ["La", 0.0866, 0.3907, 0.9243], ["O", 0.8264, 0.646, 0.6279], ["O", 0.9593, 0.9674, 0.86], ["N", 0.4991, 0.4928, 0.6313], ["O", 0.331, 0.6635, 0.6316], ["O", 0.1017, 0.3722, 0.8748], ["La", 0.2276, 0.162, 0.7278], ["O", 0.037, 0.3995, 0.8042], ["O", 0.7844, 0.1685, 0.9252], ["O", 0.6865, 0.8613, 0.963], ["Ta", 0.9763, 0.1872, 0.6459], ["O", 0.1462, 0.9272, 0.7376], ["La", 0.2617, 0.5941, 0.8029], ["Ta", 0.1346, 0.9791, 0.65], ["O", 0.1087, 0.1433, 0.7815], ["O", 0.6378, 0.4172, 0.7675], ["N", 0.1807, 0.6958, 0.7491], ["O", 0.3344, 0.4582, 0.916], ["Ta", 0.3429, 0.3225, 0.9424], ["O", 0.439, 0.0075, 0.7484], ["La", 0.8318, 0.9866, 0.9267], ["Ta", 0.3302, 0.8042, 0.9391], ["La", 0.6435, 0.535, 0.81], ["O", 0.0464, 0.3304, 0.6735], ["O", 0.3628, 0.4177, 0.7877], ["Ta", 0.765, 0.5997, 0.8815], ["O", 0.0042, 0.9955, 0.957], ["O", 0.1769, 0.2307, 0.8365], ["N", 0.8664, 0.1522, 0.848], ["La", 0.5772, 0.1512, 0.9249], ["O", 0.622, 0.1974, 0.7953], ["O", 0.1798, 0.3159, 0.9614], ["N", 0.0059, 0.023, 0.6319], ["O", 0.1614, 0.3199, 0.6266], ["La", 0.73, 0.9056, 0.8374], ["O", 0.0153, 0.8461, 0.6783], ["O", 0.3055, 0.1253, 0.6276], ["O", 0.1334, 0.6362, 0.8395], ["O", 0.6096, 0.127, 0.6838], ["La", 0.8377, 0.245, 0.7038], ["O", 0.3591, 0.678, 0.9635], ["La", 0.3354, 0.7609, 0.8711], ["O", 0.2253, 0.6213, 0.6939], ["O", 0.7688, 0.9786, 0.7894], ["La", 0.9466, 0.413, 0.8458], ["La", 0.556, 0.6644, 0.9356], ["O", 0.8292, 0.7663, 0.8164], ["La", 0.9556, 0.6266, 0.9367], ["N", 0.8686, 0.2411, 0.6256], ["La", 0.9105, 0.8707, 0.7728], ["La", 0.5662, 0.876, 0.7577], ["La", 0.8369, 0.8894, 0.7005], ["La", 0.4581, 0.0583, 0.8277], ["O", 0.2688, 0.932, 0.8558], ["O", 0.8087, 0.6606, 0.9617], ["O", 0.7318, 0.4566, 0.9057], ["Ta", 0.6654, 0.6463, 0.6432], ["O", 0.0509, 0.1499, 0.9052], ["O", 0.481, 0.8052, 0.9138], ["O", 0.7209, 0.2056, 0.7455], ["O", 0.1459, 0.8356, 0.6293], ["O", 0.8413, 0.7181, 0.7317], ["La", 0.176, 0.9997, 0.922], ["La", 0.3641, 0.4104, 0.8677], ["O", 0.6815, 0.3531, 0.6289], ["O", 0.2448, 0.1095, 0.68], ["La", 0.2963, 0.4879, 0.6605], ["O", 0.8259, 0.5477, 0.8465], ["N", 0.4972, 0.4517, 0.9619], ["La", 0.4975, 0.2161, 0.6592], ["O", 0.6437, 0.6872, 0.7726], ["O", 0.6482, 0.6389, 0.6817], ["O", 0.3749, 0.5964, 0.8433], ["O", 0.6143, 0.8535, 0.7121], ["La", 0.0185, 0.6935, 0.713], ["O", 0.1904, 0.6517, 0.9156], ["La", 0.9288, 0.2102, 0.776], ["O", 0.4919, 0.9887, 0.9607], ["O", 0.9843, 0.4597, 0.9613], ["O", 0.3182, 0.1498, 0.9614], ["La", 0.0444, 0.8015, 0.8407]]}, "structure_after_r2scan": {"lattice_angstrom": [[9.567, 5.524, 0.0], [-9.567, 5.524, 0.0], [0.0, 0.0, 47.558]], "sites_fractional": [["Ga", 0.0041, 0.498, 0.5797], ["Ga", 0.1673, 0.8396, 0.5912], ["Ga", 0.9998, 0.0067, 0.5915], ["Ga", 0.1718, 0.3357, 0.5883], ["Ga", 0.3376, 0.6715, 0.5932], ["Ga", 0.3308, 0.1636, 0.5903], ["Ga", 0.4958, 0.4965, 0.5922], ["Ga", 0.6662, 0.8373, 0.59], ["Ga", 0.4993, 0.0059, 0.5921], ["Ga", 0.6652, 0.3331, 0.592], ["Ga", 0.837, 0.6707, 0.5881], ["Ga", 0.8327, 0.177, 0.5884], ["N", 0.1694, 0.6718, 0.5775], ["N", 0.3328, 0.9991, 0.5762], ["N", 0.1675, 0.1672, 0.5758], ["N", 0.3366, 0.5059, 0.5768], ["N", 0.5006, 0.8381, 0.5776], ["N", 0.4992, 0.333, 0.5775], ["N", 0.6663, 0.6677, 0.5771], ["N", 0.8324, 0.0052, 0.5772], ["N", 0.6642, 0.1705, 0.576], ["N", 0.835, 0.5007, 0.5763], ["N", 0.0004, 0.8394, 0.5766], ["N", 0.0069, 0.3342, 0.5729], ["Ga", 0.171, 0.6711, 0.5352], ["Ga", 0.3342, 0.0005, 0.5358], ["Ga", 0.167, 0.1662, 0.5354], ["Ga", 0.3345, 0.5014, 0.536], ["Ga", 0.5002, 0.8347, 0.5364], ["Ga", 0.4993, 0.3332, 0.5363], ["Ga", 0.6653, 0.6665, 0.5359], ["Ga", 0.8335, 0.0002, 0.5359], ["Ga", 0.6652, 0.1667, 0.5356], ["Ga", 0.8304, 0.4993, 0.5345], ["Ga", 0.0009, 0.8353, 0.5357], ["Ga", 0.001, 0.3309, 0.533], ["N", 0.0, 0.5, 0.5219], ["N", 0.1667, 0.8333, 0.5219], ["N", 0.0, 0.0, 0.5219], ["N", 0.1667, 0.3333, 0.5219], ["N", 0.3333, 0.6667, 0.5219], ["N", 0.3333, 0.1667, 0.5219], ["N", 0.5, 0.5, 0.5219], ["N", 0.6667, 0.8333, 0.5219], ["N", 0.5, 0.0, 0.5219], ["N", 0.6667, 0.3333, 0.5219], ["N", 0.8333, 0.6667, 0.5219], ["N", 0.8333, 0.1667, 0.5219], ["Ga", 0.0, 0.5, 0.4807], ["Ga", 0.1667, 0.8333, 0.4807], ["Ga", 0.0, 0.0, 0.4807], ["Ga", 0.1667, 0.3333, 0.4807], ["Ga", 0.3333, 0.6667, 0.4807], ["Ga", 0.3333, 0.1667, 0.4807], ["Ga", 0.5, 0.5, 0.4807], ["Ga", 0.6667, 0.8333, 0.4807], ["Ga", 0.5, 0.0, 0.4807], ["Ga", 0.6667, 0.3333, 0.4807], ["Ga", 0.8333, 0.6667, 0.4807], ["Ga", 0.8333, 0.1667, 0.4807], ["N", 0.1667, 0.6667, 0.4673], ["N", 0.3333, 1.0, 0.4673], ["N", 0.1667, 0.1667, 0.4673], ["N", 0.3333, 0.5, 0.4673], ["N", 0.5, 0.8333, 0.4673], ["N", 0.5, 0.3333, 0.4673], ["N", 0.6667, 0.6667, 0.4673], ["N", 0.8333, 1.0, 0.4673], ["N", 0.6667, 0.1667, 0.4673], ["N", 0.8333, 0.5, 0.4673], ["N", 0.0, 0.8333, 0.4673], ["N", 1.0, 0.3333, 0.4673], ["Ga", 0.1667, 0.6667, 0.4261], ["Ga", 0.3333, 1.0, 0.4261], ["Ga", 0.1667, 0.1667, 0.4261], ["Ga", 0.3333, 0.5, 0.4261], ["Ga", 0.5, 0.8333, 0.4261], ["Ga", 0.5, 0.3333, 0.4261], ["Ga", 0.6667, 0.6667, 0.4261], ["Ga", 0.8333, 1.0, 0.4261], ["Ga", 0.6667, 0.1667, 0.4261], ["Ga", 0.8333, 0.5, 0.4261], ["Ga", 0.0, 0.8333, 0.4261], ["Ga", 1.0, 0.3333, 0.4261], ["N", 0.0, 0.5, 0.4127], ["N", 0.1667, 0.8333, 0.4127], ["N", 0.0, 0.0, 0.4127], ["N", 0.1667, 0.3333, 0.4127], ["N", 0.3333, 0.6667, 0.4127], ["N", 0.3333, 0.1667, 0.4127], ["N", 0.5, 0.5, 0.4127], ["N", 0.6667, 0.8333, 0.4127], ["N", 0.5, 0.0, 0.4127], ["N", 0.6667, 0.3333, 0.4127], ["N", 0.8333, 0.6667, 0.4127], ["N", 0.8333, 0.1667, 0.4127], ["Ga", 0.0, 0.5, 0.3715], ["Ga", 0.1667, 0.8333, 0.3715], ["Ga", 0.0, 0.0, 0.3715], ["Ga", 0.1667, 0.3333, 0.3715], ["Ga", 0.3333, 0.6667, 0.3715], ["Ga", 0.3333, 0.1667, 0.3715], ["Ga", 0.5, 0.5, 0.3715], ["Ga", 0.6667, 0.8333, 0.3715], ["Ga", 0.5, 0.0, 0.3715], ["Ga", 0.6667, 0.3333, 0.3715], ["Ga", 0.8333, 0.6667, 0.3715], ["Ga", 0.8333, 0.1667, 0.3715], ["N", 0.1667, 0.6667, 0.3581], ["N", 0.3333, 1.0, 0.3581], ["N", 0.1667, 0.1667, 0.3581], ["N", 0.3333, 0.5, 0.3581], ["N", 0.5, 0.8333, 0.3581], ["N", 0.5, 0.3333, 0.3581], ["N", 0.6667, 0.6667, 0.3581], ["N", 0.8333, 1.0, 0.3581], ["N", 0.6667, 0.1667, 0.3581], ["N", 0.8333, 0.5, 0.3581], ["N", 0.0, 0.8333, 0.3581], ["N", 1.0, 0.3333, 0.3581], ["H", 0.3333, 1.0, 0.3366], ["H", 0.1667, 0.1667, 0.3366], ["H", 0.3333, 0.5, 0.3366], ["H", 0.5, 0.8333, 0.3366], ["H", 0.6667, 0.6667, 0.3366], ["H", 0.6667, 0.1667, 0.3366], ["H", 0.8333, 0.5, 0.3366], ["H", 0.0, 0.8333, 0.3366], ["H", 1.0, 0.3333, 0.3366], ["Ga", 0.002, 0.4984, 0.9985], ["Ga", 0.162, 0.8306, 0.997], ["Ga", 0.0019, 0.9991, 0.9956], ["Ga", 0.1717, 0.3302, 1.0], ["Ga", 0.3327, 0.6641, 0.0008], ["Ga", 0.33, 0.1591, 1.0], ["Ga", 0.5028, 0.4973, 0.9995], ["Ga", 0.6671, 0.8366, 0.0001], ["Ga", 0.4918, 0.9907, 0.9992], ["Ga", 0.6675, 0.3365, 0.0071], ["Ga", 0.8304, 0.6728, 0.9994], ["Ga", 0.8351, 0.1657, 0.0061], ["N", 0.1647, 0.6642, 0.0133], ["N", 0.3301, 0.9952, 0.0136], ["N", 0.1655, 0.1627, 0.0133], ["N", 0.3351, 0.4978, 0.0136], ["N", 0.4993, 0.8325, 0.0143], ["N", 0.4975, 0.328, 0.0146], ["N", 0.6629, 0.6672, 0.0139], ["N", 0.8375, 0.0009, 0.0136], ["N", 0.6646, 0.1643, 0.0123], ["N", 0.8357, 0.5027, 0.0133], ["N", 1.0, 0.8358, 0.0128], ["N", 0.0034, 0.3323, 0.0132], ["Ga", 0.167, 0.6678, 0.0539], ["Ga", 0.3317, 0.9986, 0.054], ["Ga", 0.1655, 0.1651, 0.0539], ["Ga", 0.3339, 0.5002, 0.0543], ["Ga", 0.4998, 0.8328, 0.0546], ["Ga", 0.4971, 0.3326, 0.0554], ["Ga", 0.6661, 0.6666, 0.0543], ["Ga", 0.8349, 0.9979, 0.0548], ["Ga", 0.6646, 0.1643, 0.0556], ["Ga", 0.8363, 0.5034, 0.0548], ["Ga", 0.0012, 0.8348, 0.0534], ["Ga", 0.0029, 0.3354, 0.0549], ["N", 0.0, 0.5, 0.0681], ["N", 0.1667, 0.8333, 0.0681], ["N", 0.0, 0.0, 0.0681], ["N", 0.1667, 0.3333, 0.0681], ["N", 0.3333, 0.6667, 0.0681], ["N", 0.3333, 0.1667, 0.0681], ["N", 0.5, 0.5, 0.0681], ["N", 0.6667, 0.8333, 0.0681], ["N", 0.5, 0.0, 0.0681], ["N", 0.6667, 0.3333, 0.0681], ["N", 0.8333, 0.6667, 0.0681], ["N", 0.8333, 0.1667, 0.0681], ["Ga", 0.0, 0.5, 0.1092], ["Ga", 0.1667, 0.8333, 0.1092], ["Ga", 0.0, 0.0, 0.1092], ["Ga", 0.1667, 0.3333, 0.1092], ["Ga", 0.3333, 0.6667, 0.1092], ["Ga", 0.3333, 0.1667, 0.1092], ["Ga", 0.5, 0.5, 0.1092], ["Ga", 0.6667, 0.8333, 0.1092], ["Ga", 0.5, 0.0, 0.1092], ["Ga", 0.6667, 0.3333, 0.1092], ["Ga", 0.8333, 0.6667, 0.1092], ["Ga", 0.8333, 0.1667, 0.1092], ["N", 0.1667, 0.6667, 0.1227], ["N", 0.3333, 1.0, 0.1227], ["N", 0.1667, 0.1667, 0.1227], ["N", 0.3333, 0.5, 0.1227], ["N", 0.5, 0.8333, 0.1227], ["N", 0.5, 0.3333, 0.1227], ["N", 0.6667, 0.6667, 0.1227], ["N", 0.8333, 1.0, 0.1227], ["N", 0.6667, 0.1667, 0.1227], ["N", 0.8333, 0.5, 0.1227], ["N", 0.0, 0.8333, 0.1227], ["N", 1.0, 0.3333, 0.1227], ["Ga", 0.1667, 0.6667, 0.1638], ["Ga", 0.3333, 1.0, 0.1638], ["Ga", 0.1667, 0.1667, 0.1638], ["Ga", 0.3333, 0.5, 0.1638], ["Ga", 0.5, 0.8333, 0.1638], ["Ga", 0.5, 0.3333, 0.1638], ["Ga", 0.6667, 0.6667, 0.1638], ["Ga", 0.8333, 1.0, 0.1638], ["Ga", 0.6667, 0.1667, 0.1638], ["Ga", 0.8333, 0.5, 0.1638], ["Ga", 0.0, 0.8333, 0.1638], ["Ga", 1.0, 0.3333, 0.1638], ["N", 0.0, 0.5, 0.1773], ["N", 0.1667, 0.8333, 0.1773], ["N", 0.0, 0.0, 0.1773], ["N", 0.1667, 0.3333, 0.1773], ["N", 0.3333, 0.6667, 0.1773], ["N", 0.3333, 0.1667, 0.1773], ["N", 0.5, 0.5, 0.1773], ["N", 0.6667, 0.8333, 0.1773], ["N", 0.5, 0.0, 0.1773], ["N", 0.6667, 0.3333, 0.1773], ["N", 0.8333, 0.6667, 0.1773], ["N", 0.8333, 0.1667, 0.1773], ["Ga", 0.0, 0.5, 0.2184], ["Ga", 0.1667, 0.8333, 0.2184], ["Ga", 0.0, 0.0, 0.2184], ["Ga", 0.1667, 0.3333, 0.2184], ["Ga", 0.3333, 0.6667, 0.2184], ["Ga", 0.3333, 0.1667, 0.2184], ["Ga", 0.5, 0.5, 0.2184], ["Ga", 0.6667, 0.8333, 0.2184], ["Ga", 0.5, 0.0, 0.2184], ["Ga", 0.6667, 0.3333, 0.2184], ["Ga", 0.8333, 0.6667, 0.2184], ["Ga", 0.8333, 0.1667, 0.2184], ["N", 0.1667, 0.6667, 0.2319], ["N", 0.3333, 1.0, 0.2319], ["N", 0.1667, 0.1667, 0.2319], ["N", 0.3333, 0.5, 0.2319], ["N", 0.5, 0.8333, 0.2319], ["N", 0.5, 0.3333, 0.2319], ["N", 0.6667, 0.6667, 0.2319], ["N", 0.8333, 1.0, 0.2319], ["N", 0.6667, 0.1667, 0.2319], ["N", 0.8333, 0.5, 0.2319], ["N", 0.0, 0.8333, 0.2319], ["N", 1.0, 0.3333, 0.2319], ["H", 0.3333, 1.0, 0.2533], ["H", 0.1667, 0.1667, 0.2533], ["H", 0.3333, 0.5, 0.2533], ["H", 0.5, 0.8333, 0.2533], ["H", 0.6667, 0.6667, 0.2533], ["H", 0.6667, 0.1667, 0.2533], ["H", 0.8333, 0.5, 0.2533], ["H", 0.0, 0.8333, 0.2533], ["H", 1.0, 0.3333, 0.2533], ["O", 0.8688, 0.4854, 0.6877], ["Ta", 0.259, 0.9195, 0.7626], ["O", 0.5085, 0.0326, 0.6298], ["La", 0.5517, 0.9258, 0.6651], ["O", 0.3934, 0.6754, 0.7513], ["La", 0.9151, 0.4956, 0.6449], ["O", 0.3807, 0.2417, 0.9101], ["O", 0.4384, 0.3349, 0.8271], ["O", 0.3374, 0.9577, 0.9131], ["O", 0.9757, 0.7855, 0.8943], ["O", 0.3831, 0.8959, 0.7914], ["O", 0.8251, 0.0786, 0.6707], ["Ta", 0.233, 0.5849, 0.7276], ["O", 0.0594, 0.43, 0.7376], ["O", 0.6659, 0.8202, 0.6299], ["O", 0.6163, 0.6251, 0.8572], ["Ta", 0.2898, 0.2948, 0.7996], ["La", 0.5676, 0.5985, 0.734], ["O", 0.74, 0.81, 0.8994], ["O", 0.3172, 0.4724, 0.7125], ["O", 0.4881, 0.3142, 0.7213], ["Ta", 0.5727, 0.272, 0.7574], ["N", 0.159, 0.8187, 0.9577], ["O", 0.1433, 0.9229, 0.7928], ["O", 0.8785, 0.0805, 0.7338], ["Ta", 0.0343, 0.2041, 0.8636], ["O", 0.547, 0.9873, 0.8499], ["O", 0.3688, 0.2125, 0.7744], ["La", 0.1137, 0.424, 0.9247], ["O", 0.8295, 0.6572, 0.6275], ["O", 0.9703, 0.0102, 0.8581], ["N", 0.5013, 0.5038, 0.6323], ["O", 0.3357, 0.6773, 0.6312], ["O", 0.125, 0.4153, 0.8745], ["La", 0.2533, 0.2101, 0.7272], ["O", 0.0378, 0.4532, 0.8044], ["O", 0.7578, 0.1881, 0.9277], ["O", 0.6811, 0.873, 0.9629], ["Ta", 0.9775, 0.2028, 0.6452], ["O", 0.147, 0.9678, 0.7371], ["La", 0.2687, 0.6441, 0.8007], ["Ta", 0.1381, 0.995, 0.6501], ["O", 0.1154, 0.1993, 0.7773], ["O", 0.6376, 0.4681, 0.765], ["N", 0.1869, 0.7353, 0.7476], ["O", 0.3499, 0.4729, 0.9151], ["Ta", 0.3547, 0.3359, 0.9416], ["O", 0.4444, 0.0578, 0.7472], ["La", 0.8264, 0.0262, 0.9271], ["Ta", 0.3139, 0.8053, 0.9393], ["La", 0.6536, 0.5907, 0.8078], ["O", 0.044, 0.3481, 0.6725], ["O", 0.366, 0.4753, 0.7886], ["Ta", 0.7782, 0.6724, 0.8805], ["O", 0.0025, 0.0155, 0.9574], ["O", 0.1807, 0.2739, 0.8344], ["N", 0.8766, 0.2003, 0.8502], ["La", 0.5424, 0.1554, 0.9263], ["O", 0.6267, 0.2497, 0.7939], ["O", 0.1932, 0.3277, 0.9612], ["N", 0.0085, 0.0375, 0.6316], ["O", 0.1653, 0.3327, 0.6267], ["La", 0.7341, 0.9529, 0.838], ["O", 0.0193, 0.8621, 0.6783], ["O", 0.3131, 0.137, 0.6284], ["O", 0.1454, 0.6877, 0.8396], ["O", 0.6035, 0.1319, 0.685], ["La", 0.8397, 0.2557, 0.7047], ["O", 0.3408, 0.6702, 0.9623], ["La", 0.3431, 0.8098, 0.8705], ["O", 0.2287, 0.6509, 0.6917], ["O", 0.7735, 0.0298, 0.7914], ["La", 0.9647, 0.4658, 0.8473], ["La", 0.5613, 0.6822, 0.9339], ["O", 0.8443, 0.8159, 0.8143], ["La", 0.9422, 0.6259, 0.9349], ["N", 0.8756, 0.2594, 0.624], ["La", 0.9226, 0.9283, 0.7722], ["La", 0.5849, 0.9233, 0.7558], ["La", 0.841, 0.9144, 0.6995], ["La", 0.4554, 0.1003, 0.8251], ["O", 0.2768, 0.9829, 0.8561], ["O", 0.8167, 0.6768, 0.9622], ["O", 0.7202, 0.532, 0.9059], ["Ta", 0.6699, 0.6583, 0.6432], ["O", 0.0476, 0.1822, 0.9055], ["O", 0.4634, 0.8081, 0.9137], ["O", 0.7309, 0.2601, 0.7448], ["O", 0.147, 0.8492, 0.6293], ["O", 0.8459, 0.76, 0.7329], ["La", 0.1521, 0.0029, 0.9204], ["La", 0.375, 0.4655, 0.8636], ["O", 0.6838, 0.3631, 0.6302], ["O", 0.2409, 0.1314, 0.6796], ["La", 0.2952, 0.5034, 0.6613], ["O", 0.8458, 0.6069, 0.8488], ["N", 0.5108, 0.4659, 0.961], ["La", 0.5023, 0.2359, 0.6625], ["O", 0.6491, 0.746, 0.7722], ["O", 0.6608, 0.6592, 0.6815], ["O", 0.387, 0.6505, 0.8412], ["O", 0.6072, 0.8506, 0.7105], ["La", 0.0061, 0.7101, 0.7147], ["O", 0.1744, 0.6605, 0.9143], ["La", 0.9233, 0.2611, 0.7772], ["O", 0.4703, 0.9785, 0.9612], ["O", 0.9854, 0.468, 0.961], ["O", 0.3314, 0.1629, 0.9614], ["La", 0.0559, 0.8504, 0.8392]]}, "definitions": "The barrier for holes is the channel's valence edge less the insulator's, and that for electrons is the insulator's conduction edge less the channel's. By our own rule, the glass's valence edge passes over one filled level for every 20 anions, which in oxides usually puts it 0.2 to 0.7 eV under the highest, and with nitrogen can put it further. Its conduction edge passes over up to as many empty levels that are spread over fewer than ten atoms.", "run_times": ["r²SCAN and HSE06 on the channel's crystal (4 atoms): 11 s on 16 vCPUs (Intel Xeon).", "melt, quench and vibrations of the glass with PET-MAD, 6 runs (92 atoms): 1,870 to 2,048 s each on 4 vCPUs (AMD EPYC).", "r²SCAN relaxation of the glass in the DFT code, 6 runs (92 atoms): 279 to 1,117 s each on 16 vCPUs (AMD EPYC, Intel Xeon).", "levels of the glass in the DFT code, once with HSE06 and twice with dielectric-dependent PBE0, 6 runs (92 atoms): 365 to 892 s each on 16 vCPUs (Intel Xeon).", "melt and quench of the insulator on the channel with PET-MAD, 10 runs (277 atoms): 1,135 to 2,462 s each on 16 vCPUs (AMD EPYC).", "r²SCAN relaxation of the stack in the DFT code, 10 runs (367 atoms): 418 to 1,374 s each on 16 vCPUs (AMD EPYC, Intel Xeon)."]}